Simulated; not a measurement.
{"formula": "V2Pd3Pt4", "space_group": "C2/m", "property": "magnetic ground state among collinear orders", "method": {"name": "r²SCAN", "program": "dft", "known_error": "On metals of V to Ni other than oxides and halides in our tests, it told rightly whether a magnet has a net moment or is an antiferromagnet in 82 of 96, made strong magnets' net moments 14% too large on average, and gave moments to 13 of 22 that have no magnetic order. Its competing phases and elements may have used any of our builds. Put on one zero, their energies agreed within 0.13 meV per atom in nine of ten, but about one magnetic run in fifty ended in another state."}, "notes": ["The moments are spins alone, and a site's is that within a sphere whose radius is about 0.4 of its atom's shortest bond.", "A label such as Pd1 counts that element's sites, in the structure's order.", "The values with spin–orbit coupling rest on a further run, with no atom moved and the spins started along c. All the others leave it out.", "Plain r²SCAN's moments in the antiferromagnetic metals that we tested were about right where the measured ones are large, but 1 to 2 μB too high where those are about 2 μB or less. Plain r²SCAN also gives moments, small or large, to many metals that have no magnetic order."], "caution": "Some of these results are doubtful; see the notes after them.", "values": {"magnetic_order": "antiferromagnetic", "kind_of_order_is_decided_in_this_method": true, "net_moment_μB_per_formula_unit": 0.0, "site_moments_μB": {"V": [1.35, -1.35], "Pd1": [0.1, -0.1], "Pd2": [0.06, -0.06]}, "with_spin_orbit": {"sizes_of_spin_moments_μB": {"V": 1.33}}, "without_it_on_the_same_k_points": {"sizes_of_spin_moments_μB": {"V": 1.35}}, "list_of_orders": [{"order": "the ground state's order (spins opposed in all of the V–V pairs at 3.89 Å, half at 4.74 Å, none at 6.12 Å and all at 6.15 Å)", "energy_meV_per_magnetic_atom": -31}, {"order": "spins opposed in all of the V–V pairs at 3.89 Å, half at 4.74 Å, all at 6.12 Å and none at 6.15 Å", "energy_meV_per_magnetic_atom": -26}, {"order": "spins opposed in 2/3 of the V–V pairs at 3.89 Å, half at 4.74 Å, all at 6.12 Å and none at 6.15 Å", "energy_meV_per_magnetic_atom": -7.3}, {"order": "spins opposed in 2/3 of the V–V pairs at 3.89 Å, half at 4.74 Å, none at 6.12 Å and all at 6.15 Å", "energy_meV_per_magnetic_atom": -6.5}, {"order": "parallel spins", "energy_meV_per_magnetic_atom": 0}]}, "structure": {"cell": {"a": 8.723, "b": 3.878, "c": 8.213, "beta": 108.51}, "sites": [["V", "4i", 0.3318, 0, 0.7759], ["Pd", "2a", 0, 0, 0], ["Pd", "4i", 0.3309, 0, 0.4454], ["Pt", "4i", -0.0006, 0, 0.3285], ["Pt", "4i", 0.3322, 0, 0.109]], "relaxed_in": "r²SCAN", "starting_structure": "a calculated one from the Alexandria database"}, "ground_state": {"method": "r²SCAN", "program": "dft", "energy_above_hull_meV_per_atom": 13}, "notes_on_the_results": {"notes": ["By their coarse meshes of k-points, the list's energies can be several meV off.", "Spins are opposed in all of the V–V pairs at 3.88 Å and in all at 3.91 Å. The spins form (110) layers 1.2 to 2.3 Å apart, two up and two down.", "This is the lowest state found from 13 collinear starts. The list's distances and energies, per V, are from rougher runs with fewer k-points, on the structure relaxed from parallel spins. With the two compared states relaxed and with the full k-points, this state lies 33 meV per V below parallel spins. The list leaves out further states, from +1.2 up."]}}